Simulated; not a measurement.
{"formula": "CdSiAs2", "space_group": "I-42d", "property": "the band gap in the modified Becke–Johnson potential, a semilocal stand-in for a hybrid", "method": {"name": "the mBJ potential, starting from the crystal as relaxed in r²SCAN", "program": "VASP 6.6.1", "run_in": "mBJ", "in_general": "Tran and Blaha's potential (2009) is made for gaps. It is self-consistent on the ground state's structure and magnetic order, without spin–orbit coupling. In our tests against measured gaps, it erred by 0.2 eV without bias for 29 common s–p semiconductors, where r²SCAN was 0.55 too low. mBJ averaged 0.7 too low for wide-gap insulators, 0.4 for empty d shells and 1.3 for copper(I). Open d shells can be far off. VASP gives the potential and its levels, and our own scripts find the band edges.", "caveats": ["The authors of mBJ fitted its two parameters to the measured band gaps of 23 solids, and this crystal may have been among them."]}, "values": {"band_gap_in_mBJ_in_eV": 1.52, "excess_of_the_least_direct_gap_over_the_band_gap_in_mBJ_in_eV": 0}, "structure": {"cell": {"a": 5.918, "c": 10.937}, "sites": [["Cd", "4a", 0, 0, 0], ["Si", "4b", 0, 0, 0.5], ["As", "8d", 0.2905, 0.25, 0.125]], "relaxed_in": "r²SCAN", "starting_structure": "a calculated one from the Materials Project"}, "notes_on_the_results": {"notes": ["Band gap in mBJ, by VASP, on the structure that r²SCAN gave: 1.52 eV, direct, at Γ.", "The potential's strength c, which follows from the cell's mean of |∇ρ|/ρ, is 1.22. Becke and Johnson's own potential has c = 1.", "Band gap in r²SCAN itself, by our DFT code in the ground state: 1.09 eV, direct, at Γ."]}, "run_times": {"this_calculation": ["VASP, mBJ ground state and band-edge search (8 atoms, 75 k-points): 63 s on 16 vCPUs (AMD EPYC)."]}}